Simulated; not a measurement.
{"material": "amorphous Sn₄₄In₂₉Zn₁₇W₁₀ oxide", "family": "amorphous oxide semiconductors", "design": {"base": "Sn", "second": "In", "second_percent": 29, "third": "Zn", "third_percent": 17, "fourth": "W", "fourth_percent": 10}, "nominal_atomic_percent": {"In": 10.41, "O": 64.09, "Sn": 15.8, "W": 3.59, "Zn": 6.1}, "method": "One cell of this glass, which learned potentials quenched from the melt and DFT then relaxed. One cell's values scatter about the glass's. Springs kept the hot anions from pairing. So fast a quench leaves more disorder than a real glass has, and the composition may really crystallise or unmix. VASP then calculated the cells in r²SCAN+rVV10 at one k-point, without spin. A cell counts as relaxed if no force is over 0.15 eV/Å. A learned potential proposes how the ions follow a strain or a field, and directions in which it slides are pinned. That can leave one cell's modulus a fifth too high. The moduli are Voigt's averages, an upper bound. Neighbours are counted within 1.32 times the cation's usual distance to its three nearest anions, and their means are over the cations. The mean bond length averages each kind of bond's median. The formation energy is from the elements' crystals and molecules, whose runs had their own cutoff and k-meshes, with no correction. The electrons' responses are plain r²SCAN's. The spectrum is of independent electrons on a finer mesh, with the empty bands raised by HSE06's shift. Tauc's line is fitted where α is 30,000 to 200,000 per cm, and no gap is given where it ends well below the cells' lowest transitions. The index is at 633 nm, from ε∞ in a finite field, with that spectrum's dispersion.", "check_against_measurements": {"summary": "Against measurements on dense films and bulk glasses of oxides and oxynitrides, this method's mean error, and its root-mean-square error in a change, were: density 1% low and 5% (45 cases); Young's modulus 18% low and 21% (29 cases); index 1% high and 3% (34 cases); dielectric constant κ 3% low and 37% (76 cases); Tauc gap 13% low and 23% (31 cases, and 1 with no value). Over amorphous materials of all sorts, they were 1% high and 2% for 50 bond lengths, and 1% high and 13% for 53 coordination numbers. No formation energy or thermal conductivity was compared.", "properties": {"density": {"bar": "met", "least_change_taken_as_resolved": "12%"}, "Young's modulus": {"bar": "missed, with an error in a change of 21% (23% among films), against a bar of 11% and 64% for predicting no change", "least_change_taken_as_resolved": "26%"}, "refractive index": {"bar": "missed, with an error in a change of 4.1% among films, against a bar of 3.5% and 19% for predicting no change", "least_change_taken_as_resolved": "7%"}, "dielectric constant κ": {"bar": "missed, with an error in a change of 37% (45% among films), against a bar of 15% and 90% for predicting no change", "least_change_taken_as_resolved": "57%"}, "mean bond length": {"bar": "missed, with an error in a change of 2.7% among films, against a bar of 2% and 22% for predicting no change", "least_change_taken_as_resolved": "4%"}, "mean coordination number": {"bar": "missed, with an error in a change of 13% (15% among films), against a bar of 10% and 69% for predicting no change", "least_change_taken_as_resolved": "17%"}}}, "atoms_in_the_cell": {"In": 10, "O": 65, "Sn": 16, "W": 4, "Zn": 6}, "density_g_per_cm3": 6.641, "youngs_modulus_gpa": 95.978, "mean_coordination": 5.583, "mean_bond_length_angstrom": 2.062, "formation_energy_ev_per_atom": -1.806, "bulk_modulus_gpa": 76.532, "shear_modulus_gpa": 37.173, "failures": [], "structure_from_the_learned_potential": {"cubic_cell_side_angstrom": 10.983, "positions_angstrom": {"In": [[10.349, 0.792, 9.096], [2.635, 0.644, 9.467], [3.779, 3.41, 8.528], [7.052, 9.638, 1.551], [5.693, 1.471, 0.145], [7.37, 0.509, 7.663], [2.289, 4.388, 3.691], [1.323, 2.501, 0.932], [7.622, 6.4, 1.487], [4.232, 9.55, 4.064]], "O": [[1.51, 8.134, 5.376], [8.221, 3.673, 5.29], [5.723, 3.505, 0.589], [1.024, 6.742, 2.398], [9.063, 1.964, 3.061], [7.715, 5.197, 10.647], [7.732, 4.153, 8.038], [6.08, 5.721, 2.739], [3.178, 2.816, 2.268], [8.636, 10.777, 4.363], [9.652, 6.998, 0.871], [5.28, 4.69, 9.139], [2.125, 0.586, 0.497], [3.829, 7.527, 3.731], [10.536, 1.472, 0.04], [8.797, 9.986, 9.035], [6.632, 5.576, 5.71], [1.389, 5.676, 5.004], [2.886, 9.344, 2.243], [1.074, 10.433, 8.622], [2.93, 7.611, 10.843], [0.459, 9.133, 0.23], [3.266, 9.612, 9.648], [5.488, 10.769, 7.669], [3.572, 9.816, 6.228], [6.13, 2.846, 3.488], [6.579, 1.379, 5.627], [0.601, 2.409, 8.301], [10.337, 8.08, 9.137], [5.901, 8.357, 5.262], [2.041, 7.977, 7.827], [5.5, 10.249, 0.023], [9.887, 5.732, 4.372], [4.439, 4.583, 4.394], [9.247, 7.954, 5.308], [2.227, 4.759, 7.754], [0.871, 0.906, 2.83], [6.225, 10.259, 3.46], [7.156, 2.197, 9.738], [0.917, 0.321, 5.634], [1.082, 6.207, 9.705], [7.43, 8.146, 0.089], [8.961, 4.718, 2.135], [3.282, 5.328, 1.978], [4.961, 2.903, 6.821], [4.083, 0.611, 4.383], [9.079, 10.195, 1.117], [9.105, 1.472, 7.618], [2.437, 2.789, 5.032], [8.604, 6.949, 7.538], [4.354, 1.702, 9.63], [10.614, 3.005, 5.495], [10.594, 9.347, 6.821], [2.205, 3.403, 10.018], [7.096, 0.896, 1.574], [4.242, 6.781, 6.42], [7.648, 8.053, 2.886], [10.425, 4.678, 8.066], [2.864, 1.424, 7.415], [7.784, 9.556, 6.745], [4.99, 7.792, 1.052], [10.982, 4.18, 10.887], [0.496, 3.863, 2.569], [5.382, 8.026, 8.999], [0.059, 9.294, 3.27]], "Sn": [[10.694, 5.443, 1.428], [3.07, 7.292, 1.875], [6.193, 3.601, 5.403], [1.183, 2.178, 6.398], [9.359, 8.713, 10.816], [7.69, 9.044, 4.606], [4.519, 0.912, 6.325], [1.401, 8.314, 9.657], [1.597, 9.709, 6.667], [5.27, 6.469, 4.601], [2.337, 6.464, 6.51], [0.054, 7.429, 4.176], [4.926, 4.082, 2.287], [7.232, 1.14, 3.651], [9.662, 3.738, 3.826], [1.148, 10.224, 1.752]], "W": [[0.808, 4.525, 9.182], [4.665, 8.7, 10.457], [9.173, 8.628, 7.576], [6.894, 4.05, 9.588]], "Zn": [[8.519, 5.999, 5.761], [9.083, 1.204, 1.209], [9.28, 3.331, 7.013], [5.004, 8.621, 7.111], [2.599, 1.468, 3.589], [10.533, 0.075, 4.178]]}}, "structure_relaxed_by_dft": {"cubic_cell_side_angstrom": 10.925, "positions_angstrom": {"In": [[10.363, 0.808, 9.029], [2.792, 0.462, 9.395], [3.659, 3.452, 8.551], [7.067, 9.632, 1.591], [5.667, 1.436, 0.184], [7.301, 0.567, 7.827], [2.277, 4.342, 3.59], [1.452, 2.396, 0.885], [7.562, 6.411, 1.49], [4.197, 9.476, 4.081]], "O": [[1.512, 8.1, 5.288], [8.181, 3.627, 5.254], [5.832, 3.485, 0.605], [1.018, 6.676, 2.312], [9.03, 1.97, 3.037], [7.623, 5.25, 10.577], [7.696, 4.07, 8.037], [6.099, 5.68, 2.785], [3.267, 2.72, 2.21], [8.619, 10.725, 4.342], [9.58, 6.99, 0.829], [5.23, 4.685, 9.131], [2.153, 0.458, 0.457], [3.827, 7.446, 3.725], [10.542, 1.513, 0.024], [8.72, 9.974, 9.008], [6.602, 5.528, 5.764], [1.373, 5.64, 4.892], [2.873, 9.257, 2.261], [1.11, 10.396, 8.568], [2.984, 7.517, 10.788], [0.481, 9.027, 0.208], [3.321, 9.397, 9.494], [5.387, 10.81, 7.805], [3.568, 9.756, 6.253], [6.111, 2.82, 3.509], [6.541, 1.371, 5.663], [0.492, 2.557, 8.187], [10.276, 8.075, 9.033], [5.867, 8.298, 5.27], [1.93, 7.884, 7.733], [5.411, 10.178, 0.066], [9.794, 5.724, 4.353], [4.42, 4.544, 4.393], [9.19, 7.921, 5.373], [2.174, 4.742, 7.681], [0.891, 0.895, 2.781], [6.193, 10.209, 3.486], [7.082, 2.102, 9.657], [0.977, 0.355, 5.582], [1.024, 6.168, 9.728], [7.354, 8.176, 0.093], [8.914, 4.716, 2.09], [3.316, 5.25, 1.927], [4.912, 2.916, 6.864], [4.081, 0.595, 4.409], [9.104, 10.164, 1.106], [9.091, 1.427, 7.548], [2.464, 2.792, 4.966], [8.451, 6.965, 7.558], [4.198, 1.838, 9.784], [10.595, 2.976, 5.356], [10.508, 9.403, 6.757], [2.013, 3.51, 10.029], [7.082, 0.892, 1.596], [4.206, 6.72, 6.417], [7.683, 8.038, 2.897], [10.367, 4.847, 7.74], [2.827, 1.467, 7.429], [7.678, 9.58, 6.753], [5.023, 7.63, 1.061], [10.448, 4.241, 10.531], [0.539, 3.834, 2.345], [5.481, 7.911, 8.942], [0.027, 9.232, 3.243]], "Sn": [[10.617, 5.394, 1.264], [3.069, 7.213, 1.875], [6.155, 3.571, 5.442], [1.206, 2.224, 6.337], [9.313, 8.697, 10.717], [7.648, 9.01, 4.636], [4.501, 0.928, 6.346], [1.432, 8.199, 9.6], [1.571, 9.645, 6.615], [5.26, 6.412, 4.625], [2.303, 6.388, 6.436], [0.048, 7.372, 4.11], [4.964, 4.044, 2.293], [7.221, 1.143, 3.683], [9.595, 3.756, 3.766], [1.137, 10.122, 1.736]], "W": [[0.605, 4.529, 9.063], [4.74, 8.555, 10.41], [9.094, 8.622, 7.513], [6.827, 4.021, 9.588]], "Zn": [[8.499, 5.938, 5.843], [9.097, 1.227, 1.208], [9.252, 3.273, 6.94], [4.975, 8.531, 7.123], [2.612, 1.416, 3.568], [10.501, 0.12, 4.168]]}}, "run_times": ["melt and quench on the learned potential PET-MAD-S 1.6 (with VASP's single points, to correct its pressure), 6 runs (97 to 102 atoms): 3,173 to 6,099 s each on 16 vCPUs (AMD EPYC, Intel Xeon).", "r²SCAN+rVV10 relaxation in VASP, 6 runs (97 to 102 atoms): 709 to 9,406 s each on 16 vCPUs (AMD EPYC, Intel Xeon).", "r²SCAN response to a field in VASP, 4 runs (97 to 102 atoms): 2,508 to 4,463 s each on 16 vCPUs (AMD EPYC).", "r²SCAN+rVV10 force constants in VASP, 4 runs (97 to 102 atoms): 1,375 to 2,088 s each on 16 vCPUs (AMD EPYC).", "r²SCAN+rVV10 elastic constants in VASP, 6 runs (97 to 102 atoms): 2,230 to 5,133 s each on 16 vCPUs (AMD EPYC, Intel Xeon).", "HSE06 levels in VASP, 4 runs (97 to 102 atoms): 241 to 526 s each on 16 vCPUs (AMD EPYC, Intel Xeon).", "r²SCAN optical spectrum in VASP, 4 runs (97 to 102 atoms): 1,117 to 2,421 s each on 16 vCPUs (AMD EPYC, Intel Xeon)."]}